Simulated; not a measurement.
{"formula": "Bi2Sn3Te6", "space_group": "R-3m", "property": "band gap under pressure", "method": {"name": "r²SCAN+rVV10, from cells of slightly less and more volume with the shape and atoms relaxed, at 0 K", "program": "dft", "known_error": "In our tests of r²SCAN on nine mostly stiff crystals without moments, the gap's dE/d ln V was on average 1.0 eV from the measured one and its dE/dP 7 meV per GPa, though a soft crystal's error per GPa can be many times that."}, "notes": ["Its molecules, chains or layers are only weakly bound to one another, so the modulus, and any slope per GPa, is rough.", "The remaining notes are on the crystal's structure and ground state.", "Without spin–orbit coupling, the gap in r²SCAN+rVV10 of a compound of Pb, Bi or Po can be far wider than the real one, as it is in PbTe and Bi₂Te₃.", "With spin–orbit coupling a gap in r²SCAN+rVV10 is usually too narrow, so it needn't be nearer the real one than the gap without."], "caution": "Some of these results are doubtful; see the notes after them.", "values": {"gap_slope_with_pressure_meV_per_GPa": -74.3, "gap_slope_with_log_volume_eV": 2.61, "least_direct_gap_slope_with_log_volume_eV": 2.61, "hydrostatic_bulk_modulus_GPa": 35.2}, "structure": {"cell": {"a": 4.439, "c": 64.201}, "sites": [["Bi", "6c", 0, 0, 0.4512], ["Sn", "3a", 0, 0, 0], ["Sn", "6c", 0, 0, 0.2756], ["Te", "6c", 0, 0, 0.0861], ["Te", "6c", 0, 0, 0.1893], ["Te", "6c", 0, 0, 0.3621]], "relaxed_in": "r²SCAN+rVV10", "starting_structure": "a calculated one, made by putting other elements into a structure from the Materials Project or the Crystallography Open Database and relaxing it with the learned potential PET-OMat"}, "ground_state": {"method": "r²SCAN+rVV10", "program": "dft", "energy_above_hull_meV_per_atom": 3, "band_gap_eV": 0.46, "band_gap_with_spin_orbit_eV": 0.0, "magnetic_order": "none"}, "notes_on_the_results": {"notes": ["With 2% less and more volume (steps of 0.02 in ln V), and the shape and atoms relaxed, the pressure changes by +0.78 and −0.63 GPa, which is a bulk modulus of 35.2 GPa. Each 1% of volume changes a by 0.23% and c by 0.54%.", "The r²SCAN+rVV10 gap changes by −56 meV when squeezed and by +49 meV when stretched, so dE/d ln V is 2.61 eV and dE/dP is −74.3 meV per GPa.", "The gap stays direct, so the least direct gap has nearly the same slope.", "Spin–orbit coupling closes the gap in r²SCAN+rVV10, so these values, which leave it out, may be far off."]}, "run_times": {"this_property": ["r²SCAN+rVV10 relaxation in a fixed cell, 7 runs (11 atoms, 169 k-points, 4 steps): 15 to 18 s each on 16 vCPUs (AMD EPYC), summing to 1.9 min.", "r²SCAN+rVV10 single point with band energies, 3 runs (11 atoms, 100 k-points): from 16 s (bands at 15 k-points) to 20 s (bands at 16 k-points) on 4 vCPUs (AMD EPYC), summing to 56 s.", "Together these used 35 vCPU-minutes."]}}